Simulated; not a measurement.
{"formula": "BiSbSe3", "space_group": "Pnma", "property": "point defect", "of": {"defect": "Pb on Bi's site"}, "method": {"name": "HSE06 supercell at one k-point, with the atoms held where r²SCAN+rVV10 left them after a search in PBEsol, and corrected for its size", "program": "VASP 6.6.1, with our DFT code for the band gap and the permittivities, and pydefect 0.10.1 for the correction", "known_error": "Only two deep acceptors' levels were checked, which were 0.06 and 0.13 eV deeper than measured."}, "notes": ["Charges from +1 to −1 were calculated, in a supercell of 60 atoms whose images lie 11.6 Å apart. There, at one mean-value k-point, away from Γ, VASP relaxed nine defect structures with PBEsol, and then, with r²SCAN+rVV10, the best at each charge that the defect held. A relaxation stops, often at its first step in the second functional, once it is predicted to gain under 4 meV more in the first or 8 meV in the second, and that gain is counted. One that runs out of steps may have up to 50 meV left. The size correction (after Kumagai and Oba) uses a static permittivity of 16 to 128 by axis.", "Spin–orbit coupling is left out, and could move a level in the 6p shell of Pb by half an eV or more, though hardly one in its 6s shell.", "Only the nearest neighbours are listed, so longer bonds may be left out.", "The remaining notes are on the crystal's structure and ground state.", "The ground state's band edges weren't searched for again with spin–orbit coupling, so its gap with that may be too wide. The ground state's two gaps alone don't show whether spin–orbit coupling has inverted the bands.", "Without spin–orbit coupling, the gap in r²SCAN+rVV10 of a compound of Pb, Bi or Po can be far wider than the real one, as it is in PbTe and Bi₂Te₃.", "With spin–orbit coupling a gap in r²SCAN+rVV10 is usually too narrow, unless the bands are inverted, so it needn't be nearer the real one than the gap without."], "values": {"host_band_gap_eV": 1.34, "stable_charges": [1, -1], "transition_levels": [{"charges": "+1/-1", "above_valence_band_eV": 0.47, "below_conduction_band_eV": 0.87}]}, "structure": {"cell": {"a": 11.902, "b": 4.065, "c": 11.578}, "sites": [["Bi", "4c", 0.0098, 0.25, 0.1671], ["Sb", "4c", 0.3517, 0.25, 0.9546], ["Se", "4c", 0.0543, 0.25, 0.6293], ["Se", "4c", 0.2105, 0.25, 0.3049], ["Se", "4c", 0.3728, 0.25, 0.5556]], "relaxed_in": "r²SCAN+rVV10", "starting_structure": "a calculated one from the Materials Project"}, "ground_state": {"method": "r²SCAN+rVV10", "program": "our DFT code", "energy_above_hull_meV_per_atom": 5, "magnetic_order": "none"}, "notes_on_the_results": {"notes": ["VASP then ran HSE06 on two of the defect's structures and on the perfect cell, with the atoms held. Those are the states that were stable in r²SCAN or might become so, and the hybrid hasn't tested any other charge. The valence-band top is the perfect cell's highest level, moved by r²SCAN's step from its k-point to the true top, and the gap of 1.3 eV is HSE06's by our DFT code. These values leave out spin–orbit coupling, which narrows the ground state's gap by 0.29 eV.", "As the Fermi level rises through the gap, the defect's charge goes from +1 to −1. (+1/−1) lies 0.47 eV above the valence-band top and 0.87 eV below the conduction-band bottom. It takes more than one electron at once (negative U), and there the charge 0 lies 0.46 eV higher by a hydrogen-like estimate.", "Counting from the valence-band top, the study from r²SCAN+rVV10's energies, in the same gap, has (+1/−1) at 0.34 eV.", "At a charge of −1, it has 7 Se at 2.92 to 3.51 Å, where Bi had 7 Se at 2.78 to 3.58 Å. At a charge of +1, it has 7 Se at 2.92 to 3.31 Å, where Bi had 6 Se at 2.78 to 3.20 Å, and lies 0.4 Å off the site, and 2 Se atoms have moved 0.7 Å off their sites, and two Se have formed a bond of 2.41 Å."]}, "run_times": {"this_property": ["Our DFT code, r²SCAN single point (20 atoms, 20 k-points): 20 s on 4 vCPUs (Intel Xeon 6975P-C).", "Our DFT code, r²SCAN single point (20 atoms, 84 k-points): 15 s on 16 vCPUs (AMD EPYC).", "Our DFT code, r²SCAN single point with band energies, 3 runs (20 atoms, 20 k-points): from 13 s (bands at 22 k-points) to 21 s (bands at 54 k-points) on 16 vCPUs (AMD EPYC), summing to 50 s.", "Our DFT code, r²SCAN single point with band energies, 3 runs (20 atoms): from 18 s (20 k-points, bands at 10 k-points) to 28 s (32 k-points, bands at 4 k-points) on 4 vCPUs, summing to 72 s.", "Our DFT code, HSE06 single point with band energies (20 atoms, 32 k-points, bands at 3 k-points): 4.4 min on 32 vCPUs (AMD EPYC).", "Our DFT code, r²SCAN DFPT Γ-point phonons, permittivity and Born charges with their ground state (20 atoms, 40 k-points, further k-points of its own for the field's response): 49 min on 4 vCPUs (AMD EPYC 7R43).", "pydefect, finite-size charge corrections, 10 runs: 2 to 4 s each on 4 vCPUs (AMD EPYC), summing to 28 s.", "Its runs, timed or not, include those on the perfect crystal, and the semilocal search for the defect's structures."]}}